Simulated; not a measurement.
{"formula": "CuAs2O4", "space_group": "P4_2/mbc", "property": "orbital make-up of the electronic states", "method": {"name": "r²SCAN, with Löwdin's projections of the states", "program": "our DFT code", "known_error": "In our tests on 61 crystals, our DFT code and VASP agreed within 0.05 eV on a centre and 1 point on a share nine times in ten, but another choice of orbitals often changes a share by 10 to 60% of itself, and typically moves a centre by 0.1 eV, or by 0.3 for an early metal's d and 0.7 for a metal's p."}, "notes": ["Our DFT code projects the states on free atoms' orbitals, made orthogonal by Löwdin's method, and our own script averages over energy, so counts and shares are approximate.", "A shell's centre is the mean energy of the middle 80% of its filled states, over all its element's atoms, and its marks are the means around their 10% and 90% points. Its count includes its share of the bonds, so a formally empty shell has one too.", "What a shell has below the lowest energy that is counted, as in the 2s bands of N, O and F, is left out, so its count can be short.", "Energies are from the valence-band top, and states are counted down to −12 eV, or −17 for As 4s. A shell may have gaps between its marks, so its centre is a mean and needn't be a level. Weight in a distant band can pull a mark far out, and the centre too.", "The shares of the highest filled and the lowest empty state are means over any states that are degenerate with them. Those within 0.3 eV can differ, since a flatter band nearby can outweigh that state.", "The rest of the states lies in shells that aren't named, such as most elements' outer s, or in no orbital, as between the atoms. Most metals' empty p shells aren't projected on, so their neighbours' counts and shares take in part of that weight.", "The remaining notes are on the crystal's structure and ground state.", "r²SCAN can choose the wrong magnetic order, or give one to a crystal that really has none."], "caution": "The crystal's structure or ground state is in some doubt; see the notes after the results.", "structure": {"cell": {"a": 8.683, "c": 5.543}, "sites": [["Cu", "4d", 0, 0.5, 0.25], ["As", "8h", 0.1587, 0.2035, 0], ["O", "8g", 0.2047, 0.7047, 0.25], ["O", "8h", 0.1222, 0.4039, 0]], "relaxed_in": "r²SCAN", "starting_structure": "a measured one from the Crystallography Open Database"}, "values": {"filled_shells": {"Cu 3d": {"electrons_per_atom": 9.2, "centre_eV": -2.07, "lower_mark_eV": -4.8, "upper_mark_eV": -0.5}, "As 4s": {"electrons_per_atom": 1.4, "centre_eV": -7.58, "lower_mark_eV": -11.5, "upper_mark_eV": -1.2}, "As 4p": {"electrons_per_atom": 1.7, "centre_eV": -4.32, "lower_mark_eV": -6.9, "upper_mark_eV": -0.9}, "O 2p": {"electrons_per_atom": 5.0, "centre_eV": -3.98, "lower_mark_eV": -7.8, "upper_mark_eV": -1.1}}, "shares_within_0.3_eV_of_the_valence_band_top_percent": {"O 2p": 48, "Cu 3d": 40, "As 4p": 6, "As 4s": 4, "the rest": 3}, "shares_within_0.3_eV_of_the_conduction_band_bottom_percent": {"Cu 3d": 64, "O 2p": 27, "As 4p": 3, "the rest": 6}, "shares_of_the_highest_filled_state_percent": {"O 2p": 65, "Cu 3d": 33, "As 4p": 1, "the rest": 1}, "shares_of_the_lowest_empty_state_percent": {"Cu 3d": 64, "O 2p": 26, "As 4p": 4, "the rest": 6}, "other_spins_edge_below_the_valence_band_top_eV": 0.05, "other_spins_edge_above_the_conduction_band_bottom_eV": 1.58, "top_and_bottom_have_opposite_spins": true}, "ground_state": {"method": "r²SCAN", "program": "our DFT code", "energy_above_hull_meV_per_atom": 0, "magnetic_order": "ferromagnetic"}, "notes_on_the_results": {"notes": ["The remaining notes are on the crystal's structure and ground state.", "Without a U, the gap in r²SCAN of a compound with moments on an open d shell can be several times too narrow."]}, "run_times": {"this_property": ["Our DFT code, r²SCAN single point with density of states (28 atoms, 45 k-points, 490-point k-mesh for the density of states, spin-polarised): 51 s on 16 vCPUs (Intel Xeon)."]}}